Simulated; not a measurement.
{"formula": "Sb2Te3", "space_group": "R-3m", "property": "relaxed structure and ground state", "method": {"name": "LDA", "program": "dft", "in_general": "The crystal is relaxed with density functional theory in a plane-wave PAW code, using LDA, the local density approximation, with spin. DFT starts from a learned potential's guess (PET-MAD or PET-OMat) where that lies near the starting structure, and from the starting structure too where the guess goes far. A few collinear magnetic orders are tried wherever a moment survives, and the relaxation keeps the starting symmetry unless such an order lowers it. All this is at 0 K, for perfectly ordered crystals, without zero-point energy, spin–orbit coupling, a Hubbard U or long-range dispersion forces.", "caveats": ["Its PAW files were made for PBE, and in tests two programs' LDA formation energies typically differed by 0.01 eV per atom, and by 0.02 in oxides."]}, "values": {"volume_Å3_per_atom": 30.72, "density_g_per_cm3": 6.77, "formation_energy_eV_per_atom": -0.117, "band_gap_eV": 0.0, "magnetic_order": "none"}, "structure": {"cell": {"a": 4.245, "c": 29.534}, "sites": [["Sb", "6c", 0, 0, 0.3991], ["Te", "3a", 0, 0, 0], ["Te", "6c", 0, 0, 0.2101]], "relaxed_in": "LDA", "starting_structure": "a measured one from the Crystallography Open Database", "before_relaxation": {"space_group": "R-3m", "cell": {"a": 4.264, "c": 30.458}, "sites": [["Sb", "6c", 0, 0, 0.3988], ["Te", "3a", 0, 0, 0], ["Te", "6c", 0, 0, 0.2128]]}}, "measured": ["Measured at 302 K: a = 4.264 Å and c = 30.458 Å (Anderson and Krause, Acta Crystallographica B, 1974; COD 9007590). The relaxed volume is 3.9% smaller. In the measured cell, the relaxed fractional coordinates put every atom within 0.09 Å of its measured place."], "notes_on_the_results": {"notes": ["Relaxed Sb₂Te₃: space group R-3m, 5 atoms in the primitive cell, 30.72 Å³ per atom, 6.77 g/cm³", "Neighbours: Sb has 6 Te (3 at 2.98 and 3 at 3.13 Å) [SbTe₆ octahedron, angles 85 to 92°]. Te1 has 6 Sb at 3.13 Å. Te2 has 3 Sb at 2.98 Å.", "The strongest bonds, judged by their lengths, form layers, and the shortest contact between those is Te–Te at 3.55 Å.", "DFT ends in this structure both from the starting structure and from a learned potential's guess.", "Formation energy: −0.117 eV per atom, from rhombohedral Sb (space group R-3m) and trigonal Te (space group P3_121).", "Magnetism: no moments survive from a start with parallel spins.", "Band gap (LDA): none, or under 0.05 eV, as the valence and conduction bands touch or nearly do. They are at most 0.02 eV apart, and the search goes no further. The density of states at the Fermi level, averaged over about 0.1 eV, is under 0.02 per eV per atom."]}, "run_times": {"this_calculation": ["LDA single point, 4 runs (5 atoms): from 3 s (100 k-points, light settings) to 10 s (64 k-points, spin-polarised) on 4 vCPUs (Intel Xeon), summing to 28 s.", "LDA relaxation, 4 runs (5 atoms): from 5 s (81 k-points, 4 steps) to 47 s (338 k-points, 5 steps) on 4 vCPUs (Intel Xeon), summing to 1.8 min.", "LDA single point with band energies, 6 runs (5 atoms, 200 k-points): from 4 s (bands at 32 k-points) to 19 s (bands at 88 k-points) on 4 vCPUs (Intel Xeon), summing to 61 s.", "LDA single point with band energies (5 atoms, 200 k-points, bands at 542 k-points): 8 s on 16 vCPUs (Intel Xeon).", "Together these used 15 vCPU-minutes."]}}